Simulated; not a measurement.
{"formula": "Mg2InSbO6", "space_group": "R3", "property": "spontaneous polarisation and its reversal", "method": {"name": "r²SCAN, by the Berry phase along a path from a relaxed non-polar structure, at 0 K", "program": "The DFT code, with our own scripts for that structure, the path, the branch and the barrier", "known_error": "In our tests on 22 ferroelectric phases, the polarisation at 0 K was typically 28% from the one measured at finite temperature and usually too high, by half or more in all five with barriers under 5 meV per atom. At worst it was 6.6 times the measured one in SrBi₂Ta₂O₉ and 3.5 times in Sn₂P₂S₆, or 1.9 and 2.3 times other published values, which we took up only after seeing those misses. No measurement tests the barrier or the field."}, "notes": ["The polarisation is the change from the reference, a non-polar structure halfway to the reversed crystal, on the one branch that the Berry phase follows over 7 points of a path from there to the crystal, which are interpolated and not relaxed. It is the charge that this route carries, and one that moves other atoms, or turns whole molecules, can give another size or the opposite sign.", "The reference was relaxed with its symmetry held, and is given with its own axes, origin and order of sites.", "The shifts of the crystal's sites run from the reference to the crystal, and are measured from the mean of the O atoms.", "The ideal field comes from the path's steepest slope of the energy against the polarisation, with the whole crystal turning over at once. Real crystals switch at far lower fields, by moving the walls between domains, if they don't break down first.", "Of four far references that were found, DFT was given only the two that a learned potential, PET-OMat, chose after relaxing each itself. No value here is the potential's.", "References were sought only in the crystal's primitive cell. An antipolar order that needs a larger cell wasn't tried, and could lie far lower, even below the crystal.", "The values leave out spin–orbit coupling.", "The remaining notes are on the crystal's structure and ground state.", "The gap in r²SCAN is typically 20 to 30% too narrow, by our tests."], "caution": "Some of these results are doubtful; see the notes after them.", "structure": {"cell": {"a": 5.248, "c": 14.098}, "sites": [["Mg", "3a", 0, 0, 0], ["Mg", "3a", 0, 0, 0.4945], ["In", "3a", 0, 0, 0.2109], ["Sb", "3a", 0, 0, 0.7011], ["O", "9b", 0.0105, 0.7154, 0.6064], ["O", "9b", 0.0281, 0.345, 0.7673]], "relaxed_in": "r²SCAN", "starting_structure": "a calculated one, made by putting other elements into a structure from the Materials Project or the Crystallography Open Database and relaxing it with the learned potential PET-OMat"}, "values": {"spontaneous_polarisation_μC_per_cm2": 74.5, "switching_barrier_upper_bound_meV_per_atom": 104, "polar_well_depth_upper_bound_meV_per_atom": 53.7, "ideal_switching_field_upper_bound_MV_per_cm": 70.7, "its_components_along_the_axes_μC_per_cm2": {"c": 74.5}, "quanta_between_branches_μC_per_cm2": {"c": 202}, "shifts_along_the_polarisation_Å": {"Mg1": 1.52, "Mg2": 0.19, "In": 0.34, "Sb": 0.2, "O1": 0.1, "O2": -0.1}, "reference_band_gap_eV": 2.97, "reference_energy_above_the_crystal_meV_per_atom": 53.7, "reference_structure": {"space_group": "R-3", "cell": {"a": 5.327, "c": 14.077}, "sites": [["Mg", "6c", 0, 0, 0.2944], ["In", "3a", 0, 0, 0], ["Sb", "3b", 0, 0, 0.5], ["O", "18f", 0.0082, 0.2967, 0.5878]]}}, "ground_state": {"method": "r²SCAN", "program": "dft", "energy_above_hull_meV_per_atom": 0, "magnetic_order": "none"}, "notes_on_the_results": {"notes": ["The path has a hump, 48% of the way from the crystal to the reference. It may be far smaller or absent on a better path, and another route could be easier. Without the hump, the barrier would be the reference's own height.", "The path has a gap at every point that was calculated.", "Another reference, in space group R32, lies 323 meV per atom above the crystal. Its unrelaxed path's barrier is 323 meV per atom. By that route the polarisation would be 127 μC/cm² along −c, since other atoms end in other places, and so more or less charge is carried across the crystal.", "The search went on to far references, which take a large shear, or a shift of over 1.2 Å for some atom or 0.56 Å as a root mean square. Their paths' values are printed only for comparison, since a real crystal may well not switch by so long a route.", "A far one, in space group R32, lies 355 meV per atom above the crystal. Its unrelaxed path's barrier is 559 meV per atom, and it carries 74.5 μC/cm².", "A far one, in space group C2/m, lies 376 meV per atom above the crystal. Its unrelaxed path's barrier is 896 meV per atom, and it carries 7.3 μC/cm²."]}, "run_times": {"this_property": ["r²SCAN relaxation, 4 runs (10 atoms): from 10 s (108 k-points, 2 steps) to 19 s (108 k-points, 12 steps) on 4 vCPUs (AMD EPYC), summing to 52 s.", "r²SCAN relaxation, 3 runs (10 atoms): from 9 s (96 k-points, 4 steps) to 16 s (100 k-points, 11 steps) on 16 vCPUs (AMD EPYC), summing to 38 s.", "r²SCAN single point, 3 runs (10 atoms): from 10 s (7×7×7 k-mesh) to 11 s (432 k-points) on 4 vCPUs (AMD EPYC), summing to 31 s.", "r²SCAN single point with band energies, 11 runs (10 atoms): from 6 s (108 k-points, bands at 3 k-points) to 11 s (108 k-points, bands at 66 k-points) on 4 vCPUs (AMD EPYC), summing to 90 s.", "r²SCAN single point with band energies (10 atoms, 96 k-points, bands at 295 k-points): 10 s on 16 vCPUs (AMD EPYC).", "r²SCAN single point with Berry-phase polarisation, 24 runs (10 atoms): from 7 s (5×5×5 k-mesh) to 34 s (9×9×9 k-mesh) on 4 vCPUs (AMD EPYC), summing to 6.5 min.", "r²SCAN single point with Berry-phase polarisation, 9 runs (10 atoms, 7×7×7 k-mesh): 9 to 15 s each on 16 vCPUs (AMD EPYC), summing to 1.9 min.", "The learned potential PET-OMat, screening of polarisation-switching paths (10 atoms, 4 paths): 20 s on 4 vCPUs (Intel Xeon).", "Together these used 81 vCPU-minutes."]}}